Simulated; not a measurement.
{"formula": "Na3UTi2S6", "space_group": "C2/m", "property": "magnetic ground state among collinear orders", "method": {"name": "r²SCAN", "program": "dft", "known_error": "On compounds of Ce, Yb and the actinides in our tests, it told rightly whether a magnet has a net moment or is an antiferromagnet in 29 of 41, and gave moments to 30 of 43 that have no magnetic order. Its competing phases and elements may have used any of our builds. Put on one zero, their energies agreed within 0.13 meV per atom in nine of ten, but about one magnetic run in fifty ended in another state."}, "notes": ["The moments are spins alone, and a site's is that within a sphere whose radius is about 0.4 of its atom's shortest bond.", "A label such as S1 counts that element's sites, in the structure's order.", "The values with spin–orbit coupling rest on a further run, with no atom moved and the spins started along c. All the others leave it out. A small change in an actinide's spin doesn't show that the coupling matters little.", "A partly filled 5f shell has several states in r²SCAN, and a calculation can end in one that is up to 0.1 eV per atom above the lowest, with another gap and another ranking of the magnetic orders.", "The moments on uranium are the spins alone, without the orbital moment, which opposes the spin and is usually as large or larger. The real moments on uranium, and their order, may be quite different, or they may vanish.", "r²SCAN puts the filled 5f levels of uranium too high and the empty ones too low, which can close a gap.", "Without a U, r²SCAN can turn an insulating sulfide or selenide with moments into a metal, as r²SCAN did GaV₄S₈ in our tests, though most such metals had no gap in HSE06 either.", "r²SCAN can give a metal moments that are too large, or that the real one lacks, and can choose the wrong order."], "caution": "Some of these results are doubtful; see the notes after them.", "values": {"magnetic_order": "antiferromagnetic", "kind_of_order_is_decided_in_this_method": false, "net_moment_μB_per_formula_unit": 0.0, "site_moments_μB": {"U": [2.1, -2.1], "Ti": [1.01, -1.01], "S1": [0.04, -0.04], "S2": [0.04, -0.04]}, "with_spin_orbit": {"sizes_of_spin_moments_μB": {"U": 1.94, "Ti": 1.02}}, "without_it_on_the_same_k_points": {"sizes_of_spin_moments_μB": {"U": 2.1, "Ti": 1.01}}, "list_of_orders": [{"order": "the ground state's order (spins opposed in none of the Ti–U pairs at 3.68 Å, none of the Ti–Ti pairs at 3.68 Å, all at 6.94 Å and all of the U–U pairs at 6.97 Å)", "energy_meV_per_magnetic_atom": -0.5}, {"order": "parallel spins", "energy_meV_per_magnetic_atom": 0}, {"order": "spins opposed in none of the Ti–U pairs at 3.68 Å, half of the Ti–Ti pairs at 3.68 Å, all at 6.94 Å and half of the U–U pairs at 6.97 Å", "energy_meV_per_magnetic_atom": 29}, {"order": "spins opposed in all of the Ti–U pairs at 3.68 Å, all of the Ti–Ti pairs at 3.68 Å, all at 6.94 Å and none of the U–U pairs at 6.97 Å", "energy_meV_per_magnetic_atom": 58}, {"order": "Ti opposed to U (spins opposed in all of the Ti–U pairs at 3.68 Å, none of the Ti–Ti pairs at 3.68 Å, none at 6.94 Å and none of the U–U pairs at 6.97 Å) (1.6 μB on U)", "energy_meV_per_magnetic_atom": 116}]}, "structure": {"cell": {"a": 6.481, "b": 11.224, "c": 6.968, "beta": 107.98}, "sites": [["Na", "2a", 0, 0, 0], ["Na", "4g", 0, 0.3375, 0], ["U", "2d", 0, 0.5, 0.5], ["Ti", "4h", 0, 0.1724, 0.5], ["S", "4i", 0.2186, 0, 0.7149], ["S", "8j", 0.2519, 0.3245, 0.72]], "relaxed_in": "r²SCAN", "starting_structure": "a calculated one from the Alexandria database"}, "ground_state": {"method": "r²SCAN", "program": "dft", "energy_above_hull_meV_per_atom": 18}, "notes_on_the_results": {"notes": ["By their coarse meshes of k-points, the list's energies can be several meV off.", "The magnetic order is undecided, since the lowest states are too close to rank with confidence. One of them has a net moment of 5.0 μB per formula unit, and the values are for another. Spins are parallel out to 6.48 Å, and opposed in all of the Ti–Ti pairs at 6.94 Å and in all at 6.97 Å. The spins form alternating (001) layers, 6.6 Å apart.", "This is the lowest state found from 16 collinear starts. The list's distances and energies, per U or Ti atom, are from rougher runs with fewer k-points, on the structure relaxed from parallel spins. With the full k-points, and relaxed only where that promised a gain, this state lies 0.5 meV per U or Ti atom below parallel spins. Relaxing this order promised next to no gain, so its structure is the one to which the parallel start relaxed. The list leaves out further states, from +30 up."]}}